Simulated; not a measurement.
{"formula": "Ba2In3Ga5", "space_group": "P-4m2", "property": "orbital make-up of the electronic states", "method": {"name": "r²SCAN, with Löwdin's projections of the states", "program": "our DFT code", "known_error": "In our tests on 61 crystals, our DFT code and VASP agreed within 0.05 eV on a centre and 1 point on a share nine times in ten, but another choice of orbitals often changes a share by 10 to 60% of itself, and typically moves a centre by 0.1 eV, or by 0.3 for an early metal's d and 0.7 for a metal's p."}, "notes": ["Our DFT code projects the states on free atoms' orbitals, made orthogonal by Löwdin's method, and our own script averages over energy, so counts and shares are approximate.", "A shell's centre is the mean energy of the middle 80% of its filled states, over all its element's atoms, and its marks are the means around their 10% and 90% points. Its count includes its share of the bonds, so a formally empty shell has one too.", "Energies are from the Fermi level, and states are counted down to −17 eV. A shell may have gaps between its marks, so its centre is a mean and needn't be a level. Weight in a distant band can pull a mark far out, and the centre too.", "Densities of states are of both spins, and are converged to about 5%, except beside narrow peaks and in dips. Those at the Fermi level are averaged over about 0.1 eV, so beside a steep edge they take in its tail.", "The rest of the states lies in shells that aren't named, such as most elements' outer s, or in no orbital, as between the atoms. Most metals' empty p shells aren't projected on, so their neighbours' counts and shares take in part of that weight.", "The empty d shell of Ba is projected on for the shares, and not for the counts.", "The d shell of Ba is wide enough to take in part of the neighbours' states, so its weight at the Fermi level can be too high.", "These states are calculated without spin–orbit coupling, which would split Ba 5p and In 5p."], "values": {"filled_shells": {"Ba 5p": {"electrons_per_atom": 5.9, "centre_eV": -13.99, "lower_mark_eV": -14.1, "upper_mark_eV": -13.2}, "In 5s": {"electrons_per_atom": 1.1, "centre_eV": -5.91, "lower_mark_eV": -8.9, "upper_mark_eV": -2.4}, "In 5p": {"electrons_per_atom": 2.2, "centre_eV": -3.08, "lower_mark_eV": -8.3, "upper_mark_eV": -0.7}, "Ga 4s": {"electrons_per_atom": 1.2, "centre_eV": -6.23, "lower_mark_eV": -9.2, "upper_mark_eV": -2.3}, "Ga 4p": {"electrons_per_atom": 2.2, "centre_eV": -3.11, "lower_mark_eV": -8.4, "upper_mark_eV": -0.8}}, "states_at_the_fermi_level_per_eV_per_atom": 0.3, "mean_states_per_eV_per_atom_in_ranges_from_the_fermi_level": {"−1.5 to 0 eV": 0.4, "−0.3 to 0 eV": 0.23, "0 to 0.3 eV": 0.28, "0 to 1.5 eV": 0.4}, "shares_at_the_fermi_level_percent": {"Ga 4p": 42, "In 5p": 27, "Ba 5d": 14, "Ga 4s": 10, "In 5s": 3, "the rest": 4}, "states_at_the_fermi_level_per_eV_per_atom_of_its_element": {"Ba 5d": 0.21, "In 5s": 0.032, "In 5p": 0.27, "Ga 4s": 0.06, "Ga 4p": 0.25}}, "structure": {"cell": {"a": 4.755, "c": 11.235}, "sites": [["Ba", "2g", 0, 0.5, 0.2697], ["In", "1a", 0, 0, 0], ["In", "2g", 0, 0.5, 0.8542], ["Ga", "1b", 0.5, 0.5, 0], ["Ga", "1c", 0.5, 0.5, 0.5], ["Ga", "1d", 0, 0, 0.5], ["Ga", "2g", 0, 0.5, 0.6117]], "relaxed_in": "r²SCAN", "starting_structure": "a calculated one from the Alexandria database"}, "ground_state": {"method": "r²SCAN", "program": "our DFT code", "energy_above_hull_meV_per_atom": 31, "magnetic_order": "none"}, "notes_on_the_results": {"notes": ["Within 1.5 eV of the Fermi level the density of states, per eV and atom and averaged over about 0.1 eV, is highest (0.63) at +1.30 eV. Within 1.5 eV of the Fermi level it is lowest (0.20) at +0.30 eV."]}, "run_times": {"this_property": ["Our DFT code, r²SCAN single point with density of states, 2 runs (10 atoms, 256 k-points, 1,176-point k-mesh for the density of states): 37 to 50 s each on 16 vCPUs (AMD EPYC).", "Of these, the runs added for the analysis of the shells (methods run: r²SCAN) used 9.9 vCPU-minutes.", "Of these, the runs added for the analysis of the Fermi level (methods run: r²SCAN) used 13 vCPU-minutes.", "A calculation may also rest on runs that weren't added for it."]}}